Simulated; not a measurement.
{"step": "Al(CH3)BrCl* → AlBrCl* + CH3*", "face": "Al₃Sc(111)", "about": "Part of a network of reactions for the thermal atomic layer deposition of Al3Sc on itself. The slab was cut from the crystal at rev-vdW-DF2's lattice (a = 4.094 Å), and is 7.3 Å thick, with its lowest 50% of atoms held and Al and Sc outermost. In rev-vdW-DF2 it had the lowest surface energy of 9 endings of 5 low-index faces that aren't polar, each in its smallest cell, at chemical potentials midway between those of the film's equilibria with its two neighbouring solids. In rev-vdW-DF2's tests of this slab with Cl, CO and an adatom, a finer k-mesh than the energies' moved an energy of adsorption by up to 0.03 eV (2.3%), a wider cell (where the site was the same) by 0.04 eV (2.8%), and more held layers by 0.11 eV (7.6%), where the percentages are of those energies' mean size.", "method": "Plane-wave PAW DFT in our DFT code. rev-vdW-DF2 made the structures and vibrations, from starts that learned potentials proposed, and r²SCAN+rVV10, optB88-vdW and RPBE are single points on those structures. optB88-vdW is close kin to rev-vdW-DF2, so their agreement shows little, and RPBE has no dispersion, so it binds large fragments too weakly. A star marks what is adsorbed. Each fragment is alone in its cell on a clean face, where a film that grows is crowded and rough. Energies are electronic, with no zero-point energy unless they say so. The slab is Al48Sc16, with its lowest 32 atoms held, in a cell of 1.16 nm² by 25 Å, with a dipole correction. Its k-mesh is 2×2 shifted for structures and 3×3 shifted for energies, which are extrapolated from a Gaussian smearing of 0.2 eV. Each energy had a search for lower electronic states. rev-vdW-DF2's also tested for a magnet, and the other methods have spin only where it found one. Wavenumbers are with the slab held still, so by the reduced mass the stretch of a bond to one of its atoms is too low, by up to about half where that atom is much the lighter. Reactants and products are each at their lowest found, and apart, from runs that aren't among those timed here. Free molecules and solids were relaxed in rev-vdW-DF2 too, in cells and meshes of their own, and each method has one cutoff for them and the slab. Atoms count as bonded within 1.22 times the sum of their covalent radii plus 0.1 Å, and hollows of different stacking aren't told apart.", "search": "The learned potential PET-MAD began 18 scans and 40 guesses with the bonds half made, and refined the lowest, which it also tried at 24 other places. Another learned potential climbed from 32 copies of the lowest tops. DFT tried 4 of the lowest paths, and a lower one may exist. Moves between sites and conformers are taken to be faster than the step. One calculator jumped between all these structures, which is the likely cause of any warning on its trajectory's energy.", "known_errors": ["Against 15 barriers of small molecules on Ru, Rh, Ir and NiAl, derived from measurements (three are those of functionals that match molecular beams, one of them RPBE), the mean absolute error was 0.41 eV (46% of the mean size) in rev-vdW-DF2, 0.50 (55%) in r²SCAN+rVV10, 0.35 (39%) in optB88-vdW and 0.16 (18%) in RPBE. On average rev-vdW-DF2 put the 7 from the gas 0.56 eV (77%) too low, the 5 splittings on the surface 0.29 eV (31%) too low and the 3 recombinations 0.28 eV (22%) too high. In rev-vdW-DF2, 29 differences between them of over 0.2 eV (0.87 on average) were 58% off, and 86% had the right sign. So rev-vdW-DF2 missed our pass mark (0.2 eV and 25%, with differences under 50% off and 85% right in sign). RPBE met it. Trends between faces are barely tested. No measured case had a halogen, a precursor or a large ligand, or was on Mo or a silicide.", "In all 26 whole reactions that were checked against tabulated enthalpies (of metal halides, carbonyls and RuO₄), all four methods put the way from the gaseous precursor to the film too far uphill, by a mean 1.6 to 1.9 eV a molecule (47% to 57% of the mean size). Their spread doesn't show this error, and how it's shared among the steps is unknown.", "A random 162 steps were searched again on PET-MAD alone, about three times as hard and from another seed. In rev-vdW-DF2 its top was over 0.1 eV lower (about 14% of a typical barrier) in 24, and that much higher in 11. Only 10 of the lower ones were converged saddles that lead to the products, and those were at most 0.5 eV lower.", "As a test of the program alone, VASP made r²SCAN+rVV10 single points on the same structures for 1099 steps of smaller fragments without spin. Its barriers differed from our DFT code's by a mean 0.004 eV (0.6% of their mean size), and by at most 0.03."], "outcome": "The top is a saddle that was converged on DFT's forces, with a negative curvature along its mode. DFT relaxations from its two sides gave the structures before and after it. Those could stop at 0.05 eV/Å, so either may be a shelf and no true minimum.", "top_above_the_reactants_eV": {"rev-vdW-DF2": 0.89, "r²SCAN+rVV10": 0.84, "optB88-vdW": 0.92, "RPBE": 0.92, "range": "0.08 eV, 9% of their mean size (0.08 eV without RPBE)"}, "top_above_the_free_molecule_eV": {"rev-vdW-DF2": -0.97, "r²SCAN+rVV10": -1.08, "optB88-vdW": -0.97, "RPBE": 0.01, "range": "1.09 eV, 144% of their mean size (0.11 eV without RPBE)", "signs": "too near zero to tell"}, "reaction_energy_eV": {"rev-vdW-DF2": 0.34, "r²SCAN+rVV10": 0.28, "optB88-vdW": 0.36, "RPBE": 0.31, "range": "0.08 eV, 25% of their mean size (0.08 eV without RPBE)", "signs": "agree"}, "rates": {"about": "By transition-state theory, at kT/h over the highest in free energy of the top and the two sides, with no tunnelling, diffusion or count of equivalent paths. Where two fragments meet, a constant is per site, and is to be multiplied by both coverages. The adsorbate's atoms vibrate harmonically on a rigid slab, with imaginary modes and those under 50 cm⁻¹ raised to that, which understates the entropy of what is loosely bound.", "°C": [200, 300, 400], "forward": {"rev-vdW-DF2_zero_point_change_to_the_top_eV": -0.03, "rev-vdW-DF2_prefactor_over_the_top_at_300_°C_per_s": "1.1e+12", "log10_rate_constant_per_s": {"rev-vdW-DF2": [2.9, 4.5, 5.6], "r²SCAN+rVV10": [3.4, 5.0, 6.0], "optB88-vdW": [2.6, 4.2, 5.4], "RPBE": [2.5, 4.2, 5.4], "range": [0.9, 0.8, 0.6], "range_without_RPBE": [0.8, 0.8, 0.6]}}, "backward": {"rev-vdW-DF2_zero_point_change_to_the_top_eV": -0.02, "rev-vdW-DF2_prefactor_over_the_top_at_300_°C_per_s": "3.1e+12", "log10_rate_constant_per_s": {"rev-vdW-DF2": [6.8, 7.8, 8.5], "r²SCAN+rVV10": [6.8, 7.8, 8.5], "optB88-vdW": [6.7, 7.7, 8.5], "RPBE": [6.2, 7.3, 8.1], "range": [0.6, 0.5, 0.4], "range_without_RPBE": [0.1, 0.1, 0.0]}}, "from_the_gas": {"about": "Of an ideal gas that is trapped at every collision, and then either leaves or takes this step, on 15 sites a nm².", "collisions_per_site_and_s_at_10_Pa": [6400.0, 5800.0, 5400.0], "log10_chance_per_collision": {"rev-vdW-DF2": [0.0, 0.0, 0.0], "r²SCAN+rVV10": [0.0, 0.0, 0.0], "optB88-vdW": [0.0, 0.0, 0.0], "RPBE": [-5.7, -5.5, -5.4], "range": [5.7, 5.5, 5.4], "range_without_RPBE": [0.0, 0.0, 0.0]}}}, "in_rev-vdW-DF2": {"apart": {"Al(CH3)BrCl*": "Al to 2 Al and 1 Sc; Br to 1 Al and 1 Sc; Cl to 1 Sc", "AlBrCl*": "Al to 2 Al and 1 Sc; Br to 1 Sc", "CH3*": "C to 1 Al and 1 Sc; H to 1 Sc"}, "along_the_path": {"before": {"eV_against_the_top_on_the_structures_mesh": -0.76, "parting_Al1–C3_Å": 1.96, "bonded": "Al to 2 Al and 1 Sc; Br to 1 Sc; Cl to 1 Al and 1 Sc"}, "top": {"eV_against_the_top_on_the_structures_mesh": 0.0, "parting_Al1–C3_Å": 2.4, "bonded": "Al to 2 Al and 1 Sc; Br to 1 Sc; C to 1 Al; H to 1 Sc"}, "after": {"eV_against_the_top_on_the_structures_mesh": -0.56, "parting_Al1–C3_Å": 4.48, "bonded": "Al to 2 Al and 1 Sc; Br to 1 Sc; C to 1 Al and 1 Sc; H to 1 Sc"}}, "at_the_top": {"bonds_to_the_slab_Å": {"Al1–Al(s)": [2.59, 2.75], "Al1–Sc(s)": [3.04], "Br2–Sc(s)": [2.86], "C3–Al(s)": [2.2], "H6–Sc(s)": [2.29]}, "own_bonds_Å": {"Al1–Br2": 2.39, "Al1–C3": 2.4, "C3–H4": 1.1, "C3–H5": 1.11, "C3–H6": 1.12, "Al1–Cl7": 2.14}, "bader_charge_e": -1.21, "bader_charges_e": {"Al1": 1.17, "Br2": -0.77, "C3": -0.8, "H4": 0.04, "H5": 0.01, "H6": -0.05, "Cl7": -0.81}, "work_function_eV": {"clean": 4.43, "with_it": 4.72}, "d_band_centre_of_the_bonded_atoms_when_clean_eV": 1.95, "largest_move_of_a_slab_atom_Å": 0.18, "wavenumbers_cm-1": "156i 37 48 60 75 101 134 164 184 209 308 332 488 601 634 1234 1346 1404 2769 2818 2977", "structure_Å": "Al1 0.00 0.00 2.08; Br2 0.62 2.19 2.80; C3 2.11 -1.15 2.02; H4 2.80 -0.42 2.47; H5 1.39 -1.45 2.82; H6 2.67 -2.12 1.98; Cl7 -0.98 -0.97 3.71; Sc(s) 0.28 2.17 -0.03; Al(s) -1.24 -0.33 -0.16; Al(s) 1.79 -0.31 0.01; Sc(s) 3.14 -2.82 -0.16"}}, "notes": ["No barrier was sought between the gas and its adsorbed state."], "run_times": ["a search for a fragment's poses with the learned potential PET-MAD (71 atoms): 534 s on 16 vCPUs (AMD EPYC).", "a search for a step's saddles with the learned potential PET-MAD (71 atoms): 571 s on 16 vCPUs (AMD EPYC).", "rev-vdW-DF2 search for a saddle and its ends in our DFT code, with the learned potential PET-MAD choosing the steps, 2 runs (71 atoms): 380 to 407 s each on 16 vCPUs (AMD EPYC).", "rev-vdW-DF2 relaxation of a slab in our DFT code (64 atoms): 17 s on 16 vCPUs (AMD EPYC).", "rev-vdW-DF2 single point on a slab in our DFT code, with a search for lower electronic states, 3 runs (64 to 71 atoms): 14 to 161 s each on 16 vCPUs (AMD EPYC).", "r²SCAN+rVV10 single point on a slab in our DFT code, with a search for lower electronic states, 2 runs (64 to 71 atoms): 59 to 68 s each on 16 vCPUs (AMD EPYC).", "optB88-vdW single point on a slab in our DFT code, with a search for lower electronic states, 2 runs (64 to 71 atoms): 23 to 31 s each on 16 vCPUs (AMD EPYC).", "RPBE single point on a slab in our DFT code, with a search for lower electronic states, 2 runs (64 to 71 atoms): 12 to 19 s each on 16 vCPUs (AMD EPYC).", "searches for saddles and their ends with a learned potential, and not DFT (71 atoms): 23 s on one shared H100.", "rev-vdW-DF2 force constants of an adsorbate by finite differences in our DFT code, 2 runs (71 atoms): 184 to 188 s each on 16 vCPUs (AMD EPYC)."]}